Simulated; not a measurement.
{"formula": "Y2CuAuSi2", "space_group": "P-6m2", "property": "band gap", "method": {"name": "HSE06, without phonons or spin–orbit coupling", "program": "dft", "known_error": "In our tests HSE06 closed several narrow gaps, of up to 0.3 eV, and an optical one of 0.75 eV. A zero can also be false where the real crystal has a lower symmetry."}, "values": {"band_gap_eV": 0.0, "band_gap_with_spin_orbit_eV": null}, "structure": {"cell": {"a": 4.177, "c": 7.847}, "sites": [["Y", "2g", 0, 0, 0.2428], ["Cu", "1c", "1/3", "2/3", 0], ["Au", "1f", "2/3", "1/3", 0.5], ["Si", "1d", "1/3", "2/3", 0.5], ["Si", "1e", "2/3", "1/3", 0]], "relaxed_in": "r²SCAN", "starting_structure": "a calculated one from the Open Quantum Materials Database"}, "ground_state": {"method": "r²SCAN", "program": "dft", "energy_above_hull_meV_per_atom": 16, "band_gap_eV": 0.0, "band_gap_with_spin_orbit_eV": 0.0, "magnetic_order": "none"}, "notes_on_the_results": {"notes": ["HSE06 with spin–orbit coupling wasn't run, since so plain a metal would have no gap with it either."]}, "run_times": {"this_property": ["HSE06 single point with band energies (6 atoms, 196 k-points, bands at 5 k-points): 25 s on 16 vCPUs (AMD EPYC)."]}}